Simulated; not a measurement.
{"formula": "TlInS2", "space_group": "I4/mcm", "property": "refractive index and optical absorption", "method": {"name": "r²SCAN+rVV10 by independent particles, moved to HSE06's gap, without excitons, local fields, phonons or spin–orbit coupling", "program": "dft", "known_error": "In our tests on 54 crystals with direct gaps over 1.2 eV, it missed the refractive index measured below the gap by 3% on average, while Abbe numbers were about a quarter too high, and absorption near the edge was often only half the measured."}, "notes": ["If p, d or f levels of Tl form a band edge, spin–orbit coupling mixes them, which can brighten a weak or forbidden transition, though not one that parity forbids, and can shrink the spread between polarisations.", "The onsets share the error of HSE06's gap. In our tests on 56 compounds of Tl, Pb or Bi, HSE06 without spin–orbit coupling missed the measured gap by 0.5 eV on average, and was usually too wide.", "Coordinates of k are in the reciprocal axes of the conventional cell.", "The remaining notes are on the crystal's structure and ground state.", "Without spin–orbit coupling, a narrow gap in r²SCAN+rVV10 of a compound of Sb, Te, Hg or Tl can be too wide as well as too narrow.", "With spin–orbit coupling a gap in r²SCAN+rVV10 is usually too narrow, so it needn't be nearer the real one than the gap without."], "caution": "Some of these results are doubtful; see the notes after them.", "structure": {"cell": {"a": 7.794, "c": 6.663}, "sites": [["Tl", "4a", 0, 0, 0.25], ["In", "4b", 0, 0.5, 0.25], ["S", "8h", 0.1685, 0.6685, 0]], "relaxed_in": "r²SCAN+rVV10", "starting_structure": "a calculated one from the Materials Project"}, "values": {"refractive_index_at_long_wavelengths": 2.7, "electronic_permittivity": 7.27, "refractive_index_at_589_nm": 2.95, "refractive_index_at_589_nm_by_polarisation": {"across c": 2.92, "along c": 3.03}, "birefringence_at_long_wavelengths": 0.141, "birefringence_at_589_nm": 0.117, "abbe_number": null, "onset_of_direct_absorption_at_1_per_μm_eV": 2.78, "onset_above_band_gap_eV": 1.38, "onset_of_direct_absorption_at_10_per_μm_eV": 3.18, "direct_absorption_at_589_nm_per_μm": 0.09, "efficiency_of_an_ideal_solar_cell_0.5_μm_thick_by_direct_absorption_percent": 5.6}, "measured": ["Measured on TlInS2 (C2/c): electronic permittivity 6.55 (in the basal plane, 300 K, Wemple-DiDomenico fit to the visible and near-infrared index).", "Measured on TlInS2 (C2/c): refractive index 2.7 (at 700 nm, in the basal plane, 300 K, reflection and transmission).", "Measured on TlInS2 (C2/c): refractive index 2.56 (in the basal plane, 300 K, Wemple-DiDomenico fit to the index from reflection and transmission).", "Measured on TlInS2 (C2/c): refractive index 2.58 (at 1100 nm, in the basal plane, 300 K, reflection and transmission)."], "ground_state": {"method": "r²SCAN+rVV10", "program": "dft", "energy_above_hull_meV_per_atom": 30, "magnetic_order": "none"}, "notes_on_the_results": {"notes": ["Every transition is moved up by 0.26 eV, which makes the least direct gap 1.40 eV, as in HSE06. That is also its band gap.", "The transition across r²SCAN+rVV10's least direct gap, at the zone-boundary point k = (1, 0, 0), is forbidden or nearly so: its Kane energy 2|p|²/m is under 0.01 eV. The first transition at that point whose mean Kane energy is 1 eV or more lies 1.77 eV higher.", "Direct absorption that is under 1 per μm, but can still matter in a thick piece, begins at the least direct gap of 1.40 eV.", "Some polarisation reaches 1 per μm at 2.70 eV, and at 3.18 eV all of them do, a spread of 0.48 eV. By axis, it is first reached at 2.70 eV across c and 3.18 eV along c.", "Up to 8 eV, the mean ε₂, smoothed by 0.1 eV, has peaks of 7.6 at 3.6 eV, 12 at 4.6 eV and 12 at 5.8 eV.", "Light of 589 nm lies above the direct gap, so the index there is the real part of a complex one, which we haven't tested and which can change fast with the wavelength. The mean index rises by 0.2537 from 656 to 486 nm, for an Abbe number of 7.7, which doesn't count, since the crystal absorbs at or near those wavelengths.", "Sunlight (AM1.5G) offers 33.0 mA/cm² above the band gap of 1.40 eV, of which a film 500 nm thick on a mirror, with no reflection at its front, absorbs 5.7. With only the radiative loss of a perfect absorber with that gap, a film's efficiency would be 5.6%.", "Spin–orbit coupling, which is left out, narrows the least direct gap by 0.22 eV, and may move the onsets by as much. The absorption at 589 nm could then be much stronger.", "The remaining notes are on the crystal's structure and ground state.", "The crystal lies 30 meV per atom above another structure of this formula, a measured one (COD 7222901) in space group P6_3/mmc."]}, "run_times": {"this_property": ["HSE06 single point with band energies (8 atoms, 5×5×5 k-mesh, bands at 2 k-points): 17 s on 16 vCPUs (AMD EPYC).", "r²SCAN+rVV10 single point with independent-particle optics (8 atoms, 5×5×5 k-mesh, 76 bands, k·p interpolation between the k-points): 20 s on 4 vCPUs (AMD EPYC).", "r²SCAN+rVV10 single point with independent-particle optics (8 atoms, 5×5×5 k-mesh, 1 k-point for the optics, 13 empty bands): 8 s on 4 vCPUs (AMD EPYC).", "Together these used 6.4 vCPU-minutes."]}}